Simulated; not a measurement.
{"formula": "Ca2Pd2Cd", "space_group": "Immm", "property": "Bader charges", "method": {"name": "r²SCAN, with Bader's analysis of the density", "program": "our DFT code", "known_error": "In our tests on over 100 crystals, our DFT code's and VASP's mean charges of an element differed by 0.01 e in the median, and by about 0.3 e at most, in perchlorates, where our DFT code's match a calculation with all the electrons."}, "notes": ["A Bader charge is not an oxidation state: in a salt it's usually smaller, and in an alloy it also counts how the atoms share the space.", "Our own script averages the atoms' charges, and gives any maximum of the density on a bond between two like atoms of a non-metal or metalloid to those atoms.", "Electrons between the atoms, as in an electride, count as an atom's unless the density has a maximum there."], "values": {"mean_charges_e": {"Ca": 1.36, "Pd": -1.21, "Cd": -0.29}, "mean_basin_volumes_Å3": {"Ca": 14.7, "Pd": 28.8, "Cd": 26.2}}, "structure": {"cell": {"a": 4.449, "b": 5.903, "c": 8.621}, "sites": [["Ca", "4i", 0, 0, 0.2985], ["Pd", "4g", 0, 0.2703, 0], ["Cd", "2b", 0, 0.5, 0.5]], "relaxed_in": "r²SCAN", "starting_structure": "a calculated one from the Materials Project"}, "ground_state": {"method": "r²SCAN", "program": "our DFT code", "energy_above_hull_meV_per_atom": 0, "magnetic_order": "none"}, "run_times": {"this_property": ["Our DFT code, r²SCAN single point with Bader charges (5 atoms, 864 k-points): 19 s on 4 vCPUs (AMD EPYC)."]}}